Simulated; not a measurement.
{"formula": "Zn4Se3S", "space_group": "P-43m", "property": "point defect", "of": {"defect": "S on Zn's site"}, "method": {"name": "r²SCAN supercell at one k-point, searched from several starting structures in PBEsol, corrected for its size, and set against HSE06's band edges, with the energies of the states that are stable or nearly so from a larger supercell of 96 atoms", "program": "VASP 6.6.1, with our DFT code for the band edges and the permittivity, and pydefect 0.10.1 for the correction", "known_error": "This sort of defect wasn't checked systematically, but donors' levels deeper than 0.1 eV were 0.4 eV from measured ones on average, and anion vacancies' 0.6 eV; formation energies were 0.5 eV off for Schottky and Frenkel pairs, nearly all in halides, and a like calculation of neutral oxygen vacancies was 0.8 eV off; those tests had no larger supercell."}, "notes": ["The remaining notes are on the crystal's structure and ground state.", "The gap in r²SCAN is typically 20 to 30% too narrow, by our tests."], "caution": "Some of these results are doubtful; see the notes after them.", "values": {"host_band_gap_eV": 2.58, "stable_charges": [2, 1, 0, -1, -2], "transition_levels": [{"charges": "+2/+1", "above_valence_band_eV": 0.02, "below_conduction_band_eV": 2.56}, {"charges": "+1/0", "above_valence_band_eV": 0.46, "below_conduction_band_eV": 2.12}, {"charges": "0/-1", "above_valence_band_eV": 1.7, "below_conduction_band_eV": 0.88}, {"charges": "-1/-2", "above_valence_band_eV": 1.71, "below_conduction_band_eV": 0.87}], "formation_energy_with_fermi_level_at_valence_band_top_eV": {"+2": 1.9, "+1": 1.93, "0": 2.39, "-1": 4.09, "-2": 5.8}, "formation_energy_with_fermi_level_in_mid_gap_eV": 2.39, "growth_for_these_energies": {"favours_the_defect": "most", "chemical_potentials_from_elements_at_0_K_eV": {"S": -0.26, "Zn": -1.7}, "in_equilibrium_with": ["the phases into which the crystal would decompose, in its place", "elemental Se", "solid ZnS from the Materials Project"]}, "opposite_growth": {"chemical_potentials_from_elements_at_0_K_eV": {"S": -1.96, "Zn": 0.0}, "in_equilibrium_with": ["the phases into which the crystal would decompose, in its place", "elemental Zn", "solid ZnSe from the Materials Project"], "adds_to_formation_energy_eV": 3.4}, "unpaired_electrons": {"+2": 0, "+1": 1, "0": 0, "-1": 1, "-2": 0}, "capture_of_a_carrier": {"charge_before": -1, "captures": "hole", "zero_phonon_line_eV": 1.7, "relaxation_energy_eV": 1.18, "mean_phonon_energy_meV": null, "huang_rhys_factor": null, "classical_barrier_to_nonradiative_capture_eV": null, "emission_peak_if_radiative_eV": null, "emission_width_at_300_K_eV": null}}, "structure": {"cell": {"a": 5.597}, "sites": [["Zn", "4e", 0.2436, 0.2436, 0.2436], ["Se", "3c", 0, 0.5, 0.5], ["S", "1a", 0, 0, 0]], "relaxed_in": "r²SCAN", "starting_structure": "an ordered model of a disordered alloy, made by putting other elements into a structure from the Materials Project or the Crystallography Open Database and relaxing it with the learned potential PET-OMat"}, "ground_state": {"method": "r²SCAN", "program": "our DFT code", "energy_above_hull_meV_per_atom": 7, "magnetic_order": "none"}, "notes_on_the_results": {"notes": ["Charges from +4 to −2 were calculated, in a supercell of 48 atoms whose images lie 9.7 Å apart. There, at one mean-value k-point, away from Γ, VASP relaxed 25 defect structures with PBEsol, and then, with r²SCAN, the best at each charge that the defect held. A relaxation stops, often at its first step in the second functional, once it is predicted to gain under 4 meV more in the first or 8 meV in the second, and that gain is counted. One that runs out of steps may have up to 50 meV left. The size correction (after Kumagai and Oba) uses a static permittivity of 9.3.", "Aligned by the mean electrostatic potential, HSE06's valence-band top lies 0.36 eV below r²SCAN's, and its conduction-band bottom 0.21 eV above r²SCAN's, whose gap is 2.01 eV with the supercell's settings. Unless it is said below, a deep level stays put while those edges move, so its depth changes by that edge's shift.", "With r²SCAN, VASP also relaxed the states that are stable or nearly so in a larger supercell, of 96 atoms whose images lie 13.7 Å apart, and corrected them likewise. That changed their energies by +0.02 eV at +2, −0.02 eV at +1, −0.03 eV at 0, +0.01 eV at −1 and +0.12 eV at −2. The results include those changes, while the structures, the relaxation that follows a capture and any other state's energy are the first cell's. Counting from the valence-band top, the first cell alone gave (+2/+1) at 0.06 eV; (+1/0) at 0.47 eV; (0/−2) at 1.63 eV.", "At a charge of +2, it has 3 Se at 2.37 to 2.40 Å and 1 S at 2.84 Å, where Zn had 1 S at 2.36 Å and 3 Se at 2.45 Å. At a charge of +1, with one unpaired electron and 83% of the atoms' spin on two S and three Se, it has 3 Se at 2.40 to 2.45 Å, where Zn had 1 S at 2.36 Å and 3 Se at 2.45 Å, and lies 0.5 Å off the site. At a charge of 0, it has 3 Se at 2.42 to 2.51 Å, where Zn had 1 S at 2.36 Å and 3 Se at 2.45 Å, and lies 0.9 Å off the site. At a charge of −1, with one unpaired electron and 47% of the atoms' spin on one S, it has 1 S at 2.07 Å and 1 Zn at 2.43 Å, where Zn had 1 S at 2.36 Å and 3 Se at 2.45 Å, and lies 1.4 Å off the site, and one S atom has moved 0.9 Å away from the defect's site. At a charge of −2, it has 1 S at 2.05 Å and 1 Zn at 2.27 Å, where Zn had 1 S at 2.36 Å and 3 Se at 2.45 Å, and lies 1.7 Å off the site, and one S atom has moved 1.1 Å away from the defect's site.", "These energies put the crystal 7 meV per atom above its competing phases of other formulas, which is within the functional's error, so it is taken as level with them, which narrows the chemical potentials' range or fixes them.", "At a charge of −1 the defect can capture a hole from the valence-band top, which frees 1.70 eV. The atoms then rearrange, by 16.1 amu^½ Å in mass-weighted distance, and give 1.18 eV to phonons, so the emission peaks at 0.52 eV. Of that relaxation, 0.09 eV is the correction for the cell's size, mostly for the ions' polarisation beyond it. The motion and its forces are only those within the cell. An atom moves by 1.5 Å or more, so that distance is too long if a like site lies nearer. By the forces that set off that motion, the phonons' mean energy is 9 meV, and so the Huang–Rhys factor is 133. That makes the band 0.24 eV wide at half its height in the cold, and 0.58 eV at 300 K. The two states' parabolas cross 0.06 eV up, which is the classical barrier to capture without light. Any error in HSE06's gap passes into these energies. One pair of parabolas doesn't describe so long a move, so the phonons' energy, the Huang–Rhys factor and the barrier can't be trusted. By these energies so much of what the capture frees goes to phonons that it would hardly give light, so its peak and width are only for information. In our tests in GaN, this method's emission peaks were 0.15 to 0.9 eV too low.", "That near the valence-band top, and at so high a charge, (+2/+1) may not lie in the gap at all, given the error of the correction for the cell's size.", "The level (+2/+1) lies inside r²SCAN's own valence band, and would leave the gap if it moved with that edge to HSE06's. The charge −1 is stable by only 0.01 eV, which is within this method's error, so it may not be stable at all. Only the nearest neighbours are listed, so longer bonds may be left out. HSE06 often makes so wide a gap too narrow, by a few tenths of an eV or, in the widest, by over 2 eV, so levels may lie further from one edge or both than is given, and one just inside the true gap may be missed. The edges' error also passes into the formation energies of charged states, and of those with a shallow or localised carrier."]}, "run_times": {"this_property": ["Our DFT code, r²SCAN single point (8 atoms, 54 k-points): 5 s on 4 vCPUs (AMD EPYC).", "Our DFT code, HSE06 single point (8 atoms, 54 k-points): 9 s on 16 vCPUs (AMD EPYC).", "Our DFT code, r²SCAN single point with band energies (8 atoms, 108 k-points, bands at 4 k-points): 7 s on 4 vCPUs (AMD EPYC).", "Our DFT code, r²SCAN DFPT Γ-point phonons, permittivity and Born charges with their ground state (8 atoms, 5×5×5 k-mesh, 5×5×5 k-mesh for the density and further k-points of its own for the field's response): 20 s on 16 vCPUs (AMD EPYC).", "pydefect, finite-size charge corrections, 28 runs: 2 to 3 s each on 4 vCPUs (AMD EPYC), summing to 59 s.", "Its runs, timed or not, include those on the perfect crystal, and any on an element, but not those behind its hull of competing phases."]}}